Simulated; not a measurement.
{"formula": "LaIrAs", "space_group": "P6_3/mmc", "property": "plasma frequency and Fermi velocity", "method": {"name": "r²SCAN", "program": "The DFT code and BoltzTraP2 26.3.1", "known_error": "In our tests on 28 metals, its plasma frequencies missed the measured ones by 13% in the median and were mostly too high, most of all in the magnets Fe and FeSn, at 1.7 and 2.6 times the measured."}, "notes": ["BoltzTraP2 interpolated the bands from 150 irreducible k-points. The sums over the Fermi surface are at 300 K, without spin–orbit coupling. The plasma frequency is Drude's, unscreened. All electrons are taken to have one mean free path λ, which isn't calculated. Correlations that make electrons heavier are left out."], "caution": "The crystal's structure or ground state is in some doubt; see the notes after the results.", "structure": {"cell": {"a": 4.258, "c": 8.483}, "sites": [["La", "2a", 0, 0, 0], ["Ir", "2c", "1/3", "2/3", 0.25], ["As", "2d", "1/3", "2/3", 0.75]], "relaxed_in": "r²SCAN", "starting_structure": "a calculated one from the Alexandria database"}, "values": {"plasma_frequency_eV": 4.45, "rms_fermi_velocity_1e5_m_per_s": 4.15, "resistivity_times_mean_free_path_1e-16_ohm_m2": 11.8, "lowest_plasma_frequency_eV": 3.15, "highest_plasma_frequency_eV": 4.98, "resistivity_times_mean_free_path_along_best_axis_1e-16_ohm_m2": 10.2, "resistivity_times_mean_free_path_along_worst_axis_1e-16_ohm_m2": 17.2}, "ground_state": {"method": "r²SCAN", "program": "dft", "energy_above_hull_meV_per_atom": 92, "magnetic_order": "none"}, "notes_on_the_results": {"notes": ["The plasma frequency is 4.98 eV in the ab plane and 3.15 along c, with a root mean square of 4.45. On their own k-mesh, these sums have 0.98 states per eV and atom at the Fermi level.", "The resistivity times λ is 10.2 × 10⁻¹⁶ Ω m² in the ab plane and 17.2 along c, with a harmonic mean of 11.8.", "The remaining notes are on the crystal's structure and ground state.", "Another structure of this formula, one from the Materials Project in space group I4_1md, lies 36 meV per atom below the crystal."]}, "run_times": {"this_property": ["r²SCAN single point with band energies, 2 runs (6 atoms, 405 k-points): 12 s (bands at 64 k-points) and 36 s (bands at 150 k-points) on 4 vCPUs (Intel Xeon).", "r²SCAN single point with band energies (6 atoms, 405 k-points, bands at 320 k-points): 9 s on 16 vCPUs (AMD EPYC).", "BoltzTraP2, band interpolation and Boltzmann transport, 2 runs (6 atoms, 5 bands): 5 s (64 irreducible k-points) and 6 s (150 irreducible k-points) on 4 vCPUs (Intel Xeon).", "Together these used 6.3 vCPU-minutes."]}}